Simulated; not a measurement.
{"series": "Capture at the (-2/-3) level of defects on a site of Ga in zinc-blende GaP", "what_changes": "the atom that is put in", "about": "These values are gathered from the members' own records, and the series may have further members that aren't given here. A pair of members is compared in the methods that have both. The methods disagree on it if two put it in opposite orders, each by more than any stated margin, and it's otherwise too close to tell if one is within that margin. Signs are counted likewise. A percentage is null where the mean size is within the margin. Agreement between methods doesn't show that they're right.", "quantities": [{"quantity": "the level above the valence band, in eV", "methods_and_checks": ["DFT, in supercells of 120 to 224 sites, with the screened hybrid HSE06, r²SCAN with 1/ε∞ of exact exchange (DD-r²SCAN), the middle-range hybrid HISS and plain r²SCAN. Each has its own band edges and its own curves, along the line between the two charges' minima. A small v is a vacancy. HSE06's levels passed their lab check, missing 55 measured ones, mostly in Si, Ge and GaN, by 0.13 eV on average (10% of the gap), while HISS's and r²SCAN's failed it. HSE06's differences within a host missed by 0.14 eV, nearly their own mean size, its only three in oxides were about 0.4 eV too shallow, and no gate oxide or silicon nitride was checked."], "members": [{"member": "v_Ga", "HSE06": 1.12, "DD-r²SCAN": 1.19, "HISS": 1.41, "r²SCAN": 0.91}, {"member": "Pd_Ga", "HSE06": 2.01, "DD-r²SCAN": 2.03, "HISS": 2.35, "r²SCAN": 1.69}, {"member": "Pt_Ga", "HSE06": 2.07, "DD-r²SCAN": 2.1, "HISS": 2.4, "r²SCAN": 1.76}], "agreement": {"margin": 0.03, "all methods": {"on_each_member's_sign": {"agree": 3, "disagree": 0}, "on_each_pair's_order": {"agree": 3, "disagree": 0}}, "DD-r²SCAN against HSE06": {"on_each_member's_sign": {"agree": 3, "disagree": 0}, "on_each_pair's_order": {"agree": 3, "disagree": 0}, "mean_difference": 0.04, "mean_absolute_difference_as_percent_of_the_mean_size": 2.3, "mean_absolute_difference_in_changes_between_members_as_percent_of_their_mean_size": 5.3}, "HISS against HSE06": {"on_each_member's_sign": {"agree": 3, "disagree": 0}, "on_each_pair's_order": {"agree": 3, "disagree": 0}, "mean_difference": 0.32, "mean_absolute_difference_as_percent_of_the_mean_size": 18.5, "mean_absolute_difference_in_changes_between_members_as_percent_of_their_mean_size": 5.3}, "r²SCAN against HSE06": {"on_each_member's_sign": {"agree": 3, "disagree": 0}, "on_each_pair's_order": {"agree": 3, "disagree": 0}, "mean_difference": -0.28, "mean_absolute_difference_as_percent_of_the_mean_size": 16.2, "mean_absolute_difference_in_changes_between_members_as_percent_of_their_mean_size": 11.6}}}, {"quantity": "the mean of the two charges' relaxation energies, in eV", "methods_and_checks": ["DFT, in supercells of 120 to 224 sites, with the screened hybrid HSE06, r²SCAN with 1/ε∞ of exact exchange (DD-r²SCAN), the middle-range hybrid HISS and plain r²SCAN. Each has its own band edges and its own curves, along the line between the two charges' minima. A small v is a vacancy. These missed their lab check: 20 in HSE06, mostly in GaN, were too large by 0.17 eV on average (53% of their mean), as an offset and not a factor, though changes within a host were good to 28%."], "members": [{"member": "v_Ga", "HSE06": 0.25, "DD-r²SCAN": 0.25, "HISS": 0.33, "r²SCAN": 0.17}, {"member": "Pd_Ga", "HSE06": 0.17, "DD-r²SCAN": 0.17, "HISS": 0.19, "r²SCAN": 0.15}, {"member": "Pt_Ga", "HSE06": 0.18, "DD-r²SCAN": 0.18, "HISS": 0.19, "r²SCAN": 0.16}], "agreement": {"margin": 0.03, "all methods": {"on_each_member's_sign": {"agree": 3, "disagree": 0}, "on_each_pair's_order": {"agree": 0, "disagree": 0, "too_close_to_tell": 3}}, "DD-r²SCAN against HSE06": {"on_each_member's_sign": {"agree": 3, "disagree": 0}, "on_each_pair's_order": {"agree": 2, "disagree": 0, "too_close_to_tell": 1}, "mean_difference": 0.0, "mean_absolute_difference_as_percent_of_the_mean_size": 0.0, "mean_absolute_difference_in_changes_between_members_as_percent_of_their_mean_size": 0.0}, "HISS against HSE06": {"on_each_member's_sign": {"agree": 3, "disagree": 0}, "on_each_pair's_order": {"agree": 2, "disagree": 0, "too_close_to_tell": 1}, "mean_difference": 0.0367, "mean_absolute_difference_as_percent_of_the_mean_size": 18.3, "mean_absolute_difference_in_changes_between_members_as_percent_of_their_mean_size": 87.5}, "r²SCAN against HSE06": {"on_each_member's_sign": {"agree": 3, "disagree": 0}, "on_each_pair's_order": {"agree": 0, "disagree": 0, "too_close_to_tell": 3}, "mean_difference": -0.04, "mean_absolute_difference_as_percent_of_the_mean_size": 20.0, "mean_absolute_difference_in_changes_between_members_as_percent_of_their_mean_size": 75.0}}}, {"quantity": "the classical barrier to capturing an electron, in eV, where the level is in the gap and the curves give one under 2.5", "methods_and_checks": ["DFT, in supercells of 120 to 224 sites, with the screened hybrid HSE06, r²SCAN with 1/ε∞ of exact exchange (DD-r²SCAN), the middle-range hybrid HISS and plain r²SCAN. Each has its own band edges and its own curves, along the line between the two charges' minima. A small v is a vacancy. These missed their lab check: half of 16 in HSE06 were 0.12 to 2.3 eV where the measured activation energy is under 0.09, so a high one doesn't show that the real capture is slow."], "members": [{"member": "v_Ga", "note": "HSE06's, DD-r²SCAN's, HISS's and r²SCAN's rest on an extended curve."}, {"member": "Pd_Ga", "HSE06": 0.01, "DD-r²SCAN": 0.05, "HISS": 0.0, "r²SCAN": 0.0}, {"member": "Pt_Ga", "HSE06": 0.0, "DD-r²SCAN": 0.01, "HISS": 0.0, "r²SCAN": 0.01}]}]}